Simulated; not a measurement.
{"formula": "Ba3Gd2MoO9", "space_group": "C2/c", "property": "relaxed structure and formation energy", "method": {"name": "r²SCAN", "program": "dft", "known_error": "On oxides and halides in our tests, it missed measured formation enthalpies by 0.07 eV per atom and volumes by 1% on average. Its competing phases and elements may have used any of our builds. Put on one zero, their energies agreed within 0.13 meV per atom in nine of ten, but about one magnetic run in fifty ended in another state."}, "notes": ["A learned potential took the relaxation's first steps, and DFT finished it. No distortion of lower symmetry was looked for, except any that an order of spins or orbitals brings, so the crystal may be unstable against one.", "The hull is built from a list of measured and predicted phases of these elements, in the same method. Most of those were relaxed by a learned potential and then loosely by DFT, which in a few left the potential's cell as it was.", "In our tests the cohesive energies of 22 transition metals missed by 0.4 eV per atom on average, and a compound carries its elements' errors in proportion.", "A label such as Ba1 counts that element's sites, in the structure's order.", "The formation energy is relative to bcc Ba, ferromagnetic hcp Gd, bcc Mo and O₂ molecules.", "The gap in r²SCAN is typically 20 to 30% too narrow, by our tests.", "r²SCAN can choose the wrong magnetic order, or give one to a crystal that really has none."], "caution": "Some of these results are doubtful; see the notes after them.", "values": {"formation_energy_eV_per_atom": -3.128, "energy_above_hull_meV_per_atom": 1, "cohesive_energy_eV_per_atom": 6.15, "band_gap_eV": 2.42, "gap_is_direct": false, "least_direct_gap_eV": 2.44, "density_g_per_cm3": 6.78, "volume_Å3_per_atom": 15.77, "magnetic_order": "antiferromagnetic", "kind_of_order_is_decided_in_this_method": false, "net_moment_μB_per_formula_unit": 0.0, "dimensions_of_bonding": 3, "is_polar": false, "nearest_neighbours_Å": {"Mo–O": 1.93, "Gd–O": 2.19, "Ba–O": 2.68}, "neighbours": {"Ba1 and Ba2": "12 O at 2.68 to 3.45 Å [distorted BaO₁₂ cuboctahedron]", "Gd": "6 O (3 at 2.19, 2 at 2.39 and 1 at 2.40 Å) [GdO₆ octahedron, angles 85 to 97°]", "Mo": "6 O (4 at 1.93 and 2 at 1.94 Å) [MoO₆ octahedron]", "O1": "2 Gd at 2.19 Å (175° apart) and 4 Ba (1 at 2.89, 2 at 3.01 and 1 at 3.11 Å)", "O2": "1 Mo at 1.93 Å, 1 Gd at 2.39 Å and 4 Ba (2 at 2.79 to 2.83 and 2 at 3.29 to 3.35 Å)", "O3 and O4": "1 Mo at 1.93 to 1.94 Å, 1 Gd at 2.39 to 2.40 Å and 4 Ba at 2.81 to 3.30 Å", "O5": "2 Gd at 2.19 Å (151° apart) and 4 Ba (2 at 2.68 and 2 at 3.45 Å)"}, "shortest_distances_of_other_pairs_Å": {"Ba–Gd": 3.68, "Ba–Mo": 3.7}, "lowest_mixture_of_other_formulas": [{"formula": "Ba2MoO5", "space_group": "Pna2_1", "share_of_atoms": 0.533, "formation_energy_eV_per_atom": -2.823, "structure_is_by_analogy": true}, {"formula": "BaGd2O4", "space_group": "Pnma", "share_of_atoms": 0.467, "formation_energy_eV_per_atom": -3.479, "structure_is_from": "the Materials Project"}], "energy_above_that_mixture_meV_per_atom": 1}, "structure": {"cell": {"a": 10.578, "b": 6.004, "c": 14.899, "beta": 90.75}, "sites": [["Ba", "4e", 0, 0.0054, 0.25], ["Ba", "8f", 0.1652, 0.5, 0.4158], ["Gd", "8f", 0.1685, 0.4964, 0.6669], ["Mo", "4a", 0, 0, 0], ["O", "4e", 0, 0.4871, 0.25], ["O", "8f", 0.0634, 0.2634, 0.5591], ["O", "8f", 0.0913, 0.1883, 0.0838], ["O", "8f", 0.1467, -0.0012, 0.9234], ["O", "8f", 0.2274, 0.1816, 0.729]], "relaxed_in": "r²SCAN", "before_relaxation": {"source": "a guess, made by putting other elements into another crystal's structure, and relaxing or resizing it with learned potentials", "space_group": "C2/c", "cell": {"a": 10.555, "b": 6.028, "c": 14.851, "beta": 90.68}, "sites": [["Ba", "4e", 0, 0.0033, 0.25], ["Ba", "8f", 0.1662, 0.499, 0.4148], ["Gd", "8f", 0.1681, 0.4986, 0.6663], ["Mo", "4a", 0, 0, 0], ["O", "4e", 0, 0.4874, 0.25], ["O", "8f", 0.0632, 0.2623, 0.5597], ["O", "8f", 0.0894, 0.1885, 0.0849], ["O", "8f", 0.1483, 0.0008, 0.9244], ["O", "8f", 0.2288, 0.1882, 0.7304]]}}, "notes_on_the_results": {"notes": ["The lowest orders that were compared lie within 1 meV per magnetic atom of each other, so in this method the crystal would order only below about 10 K, if at all, unless other pairs of spins couple more strongly.", "Through its 12 O, Ba1 shares faces with 6 Ba, 6 Gd and 2 Mo, and corners with 12 Ba. Through its 12 O, Ba2 shares faces with 6 Ba, 5 Gd and 3 Mo, and corners with 12 Ba. Through its 6 O, Gd shares faces with 8 Ba, and corners with 3 Gd (Gd–O–Gd 151 to 175°) and 3 Mo. Through its 6 O, Mo shares faces with 8 Ba, and corners with 6 Gd.", "Another structure of this formula, one built by analogy with a form of Ba₃Lu₂MoO₉, in space group P-3m1, lies 18 meV per atom above the crystal.", "The relaxed crystal is itself among the listed phases, one built by analogy with a form of Ba₃Er₂MoO₉.", "The magnetic order is undecided, since the lowest states are too close to rank with confidence.", "The gap depends on the order: in r²SCAN and on the same k-points, another state, with a net moment of 7.0 μB per formula unit, has a gap that is 0.17 eV narrower.", "The band gap is indirect, from the zone-boundary point k = (1, 0, −0.5) to the zone-boundary point k = (0.5, 0.5, 0). The least direct gap lies at the zone-boundary point k = (0.5, 0.5, 0). Here k is in the reciprocal axes of the conventional cell."]}, "run_times": {"relaxation_and_ground_state": ["The learned potential PET-OMat, first guess at the structure, which DFT may not use (30 atoms): 8 s on 4 vCPUs (AMD EPYC).", "r²SCAN single point, 15 runs (spin-polarised): from 18 s (30 atoms, 24 k-points, light settings) to 2.2 min (30 atoms, 72 k-points) on 16 vCPUs (Intel Xeon), summing to 9.8 min.", "r²SCAN relaxation (30 atoms, 24 k-points, spin-polarised, 6 steps): 37 s on 16 vCPUs (Intel Xeon).", "r²SCAN single point with band energies, 2 runs (30 atoms, 72 k-points, spin-polarised): 1.9 min (bands at 88 k-points) and 2.2 min (bands at 82 k-points) on 16 vCPUs (Intel Xeon).", "Together these used 3.9 vCPU-hours."]}}